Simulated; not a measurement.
{"material": "amorphous Al₀.₉La₀.₁O₁.₅ on monolayer MoTe₂", "family": "amorphous insulators on monolayer channels", "design": {"channel": "MoTe2", "host": "Al", "guest": "La", "share": 0.1, "nitrogen": 0}, "what": "one periodic stack of amorphous Al₀.₉La₀.₁O₁.₅ and monolayer MoTe₂, with two interfaces", "formula": "Al59La7Mo12H8O103Te24", "method": "A stack is periodic, with one perfect trigonal prismatic sheet of 12 formula units between the two faces of a film of the insulator. The film was melted and quenched alone by the learned potential PET-MAD, with every mass set to 25 u, and four hydrogens on each face, which extra anions balance (two H₂O in an oxide). Restraints kept it within 21 Å, the anions apart, and each hydrogen on an anion near its face. That potential, with D3's dispersion, laid the sheet on the film and set the stack's height. Then r²SCAN+rVV10 relaxed its atoms for up to about eight steps at Γ, and r²SCAN at one other k-point lined up the sheet and the film's middle by the potentials at their atoms. The insulator's edges are medians over 6 cells of the glass alone, which PET-MAD quenched and r²SCAN relaxed. They are from PBE0 with 1/ε∞ of exact exchange, in one snapshot of PET-MAD's zero-point and 300 K vibrations. The sheet is cut from the 2H crystal, as r²SCAN+rVV10 relaxes that. Its edges are the free sheet's in HSE06, each moved as spin–orbit coupling moves r²SCAN's. The code is our DFT code, but for the crystal, the spin–orbit shifts and the glass's ε∞, which are VASP's.", "check_against_measurements": {"summary": "This method failed its check, against 20 barriers for holes by photoemission on MoS₂ and WS₂ of one or more layers. A change of insulator was 1.31 eV off (root mean square), where 0.5 was allowed and predicting no change gives 1.28. The values were 1.0 eV off, and the worst, one each of TiO₂ and ZnO, 2.5 eV. Three changes of channel on silica were 0.95 eV off, against 0.57. Six conduction edges by internal photoemission were from 0.4 eV too low to 1.4 eV too high. These figures are from before hydrogen was tethered to the anions in the melt. The channel's gap, which the barrier for electrons subtracts, is unchecked, as are the density, the permittivity and the bonds.", "properties": {}}, "caveats": ["The barriers rest on the dipoles of the film's faces, which the potential and the assumed amount of hydrogen set, and the standard errors leave that out. The potential feels no long-range field, and nothing keeps a film unpolarised. So a stack's barriers are for the film's middle, between faces whose own can differ by 2 eV. An insulator that is grown on a sheet may meet it quite differently, and its screening of the sheet's gap isn't included.", "A stack has a gap if r²SCAN gives it over 0.3 eV at its one k-point. The others are averaged in, and the mean is unsound if they are the majority.", "By our own rule, a cell is partly crystallised if its cations' strongest Bragg peak is over half a perfect crystal's. Glassy ones have 0.15 to 0.4 of it, and some lie between.", "The hybrid's gaps of these glasses can miss those of real films by about 2 eV either way. Silica's is 9.9 eV against a measured 8.9 (Afanas'ev and Stesmans, 2000).", "The quick quench leaves defects in some films, such as molecules of water, or silicon with under four anions."], "this_stack": {"electron_barrier_ev": 1.781, "hole_barrier_ev": 3.911, "r2scan_gap_at_one_k_point_ev": 1.516}, "mean_of_all_stacks": {"electron_barrier_ev": 1.752, "hole_barrier_ev": 3.939, "percent_with_a_gap": 100.0}, "partly_crystallised": false, "strongest_bragg_peak_of_the_cations": 0.207, "closest_pair_across_without_hydrogen": {"atoms": "Te–O", "angstrom": 3.2}, "hydrogens_on_no_anion": 0, "oxygens_with_two_or_more_hydrogens": 0, "quench_ps": 13.8, "structure_from_learned_potential": {"lattice_angstrom": [[12.271, 0.0, 0.0], [-6.135, 10.627, 0.0], [0.0, 0.0, 25.98]], "sites_fractional": [["Mo", 0.1659, 0.6634, 0.0625], ["Te", 0.83, 0.3294, 0.9923], ["Te", 0.8298, 0.3287, 0.1307], ["Mo", 0.3304, 0.9949, 0.0617], ["Te", 0.9993, 0.6639, 0.9944], ["Te", 0.9977, 0.6614, 0.1316], ["Mo", 0.1619, 0.161, 0.0625], ["Te", 0.8301, 0.8277, 0.9931], ["Te", 0.8286, 0.8275, 0.1317], ["Mo", 0.33, 0.4967, 0.0612], ["Te", 0.9961, 0.1614, 0.9929], ["Te", 0.9937, 0.1618, 0.1308], ["Mo", 0.4966, 0.8297, 0.0614], ["Te", 0.163, 0.4963, 0.9925], ["Te", 0.164, 0.495, 0.131], ["Mo", 0.4981, 0.3282, 0.0616], ["Te", 0.161, 0.9939, 0.9936], ["Te", 0.1641, 0.9936, 0.1313], ["Mo", 0.6632, 0.6621, 0.0621], ["Te", 0.3292, 0.3276, 0.9935], ["Te", 0.3327, 0.3315, 0.1298], ["Mo", 0.8294, 0.9944, 0.062], ["Te", 0.4974, 0.6629, 0.9924], ["Te", 0.4958, 0.6623, 0.1305], ["Mo", 0.6634, 0.1622, 0.0615], ["Te", 0.3299, 0.8288, 0.9921], ["Te", 0.3317, 0.8298, 0.1317], ["Mo", 0.8305, 0.4959, 0.0624], ["Te", 0.4966, 0.1611, 0.992], ["Te", 0.4969, 0.1617, 0.1307], ["Mo", 0.9961, 0.8283, 0.063], ["Te", 0.6635, 0.4957, 0.993], ["Te", 0.6634, 0.4955, 0.1311], ["Mo", 0.9968, 0.3294, 0.0616], ["Te", 0.6644, 0.996, 0.9921], ["Te", 0.6625, 0.9952, 0.1309], ["Al", 0.5937, 0.3269, 0.778], ["La", 0.4359, 0.0284, 0.7129], ["O", 0.4429, 0.9013, 0.3503], ["O", 0.3271, 0.7029, 0.4969], ["Al", 0.6953, 0.9395, 0.7667], ["O", 0.7736, 0.2837, 0.6138], ["O", 0.6453, 0.3872, 0.3274], ["O", 0.0205, 0.9955, 0.6797], ["Al", 0.7865, 0.4199, 0.5883], ["O", 0.8063, 0.0752, 0.5105], ["Al", 0.04, 0.8157, 0.4684], ["O", 0.1703, 0.2072, 0.7699], ["Al", 0.0526, 0.6381, 0.3772], ["La", 0.6023, 0.5473, 0.6668], ["O", 0.2368, 0.4627, 0.7798], ["Al", 0.8472, 0.9769, 0.3993], ["O", 0.257, 0.8132, 0.745], ["La", 0.4139, 0.7614, 0.8024], ["O", 0.2188, 0.409, 0.572], ["O", 0.8654, 0.5503, 0.884], ["Al", 0.8339, 0.1611, 0.3503], ["Al", 0.3824, 0.6938, 0.6596], ["Al", 0.7626, 0.3888, 0.3677], ["Al", 0.6443, 0.1351, 0.6202], ["O", 0.2752, 0.1434, 0.8802], ["O", 0.4873, 0.1263, 0.4101], ["Al", 0.0875, 0.0285, 0.5469], ["O", 0.6136, 0.9988, 0.4321], ["O", 0.086, 0.8379, 0.8752], ["Al", 0.3656, 0.1067, 0.8379], ["O", 0.4044, 0.6632, 0.7279], ["O", 0.1753, 0.1717, 0.2319], ["O", 0.9609, 0.5426, 0.6145], ["O", 0.3519, 0.5163, 0.6573], ["Al", 0.5795, 0.9011, 0.3724], ["Al", 0.3716, 0.9747, 0.3889], ["Al", 0.8774, 0.1272, 0.845], ["O", 0.3676, 0.9267, 0.548], ["O", 0.8948, 0.1391, 0.4122], ["Al", 0.3214, 0.7741, 0.3076], ["O", 0.5747, 0.9696, 0.7851], ["Al", 0.1438, 0.0392, 0.3651], ["O", 0.1131, 0.1454, 0.3287], ["O", 0.0421, 0.2131, 0.8501], ["O", 0.5655, 0.5965, 0.4554], ["O", 0.0068, 0.75, 0.4022], ["O", 0.6774, 0.3738, 0.4269], ["La", 0.8311, 0.2713, 0.7161], ["O", 0.3754, 0.6971, 0.5896], ["O", 0.2067, 0.6585, 0.6644], ["O", 0.7384, 0.2266, 0.3673], ["Al", 0.1717, 0.818, 0.8194], ["Al", 0.2226, 0.7264, 0.4614], ["O", 0.7109, 0.4659, 0.8108], ["O", 0.4433, 0.5623, 0.5448], ["O", 0.8672, 0.4762, 0.5244], ["Al", 0.1103, 0.2964, 0.5297], ["O", 0.0894, 0.7123, 0.4932], ["O", 0.6547, 0.7942, 0.7943], ["O", 0.8418, 0.7359, 0.3047], ["O", 0.3979, 0.3346, 0.4716], ["O", 0.5906, 0.7439, 0.6311], ["Al", 0.3395, 0.4986, 0.7274], ["Al", 0.5809, 0.6363, 0.388], ["O", 0.9603, 0.2515, 0.3135], ["O", 0.1656, 0.7403, 0.3325], ["Al", 0.0974, 0.532, 0.6251], ["O", 0.4978, 0.1401, 0.6091], ["Al", 0.1122, 0.3055, 0.7945], ["Al", 0.9335, 0.8277, 0.6969], ["Al", 0.4093, 0.8182, 0.544], ["O", 0.1402, 0.5889, 0.4206], ["O", 0.243, 0.1431, 0.4153], ["O", 0.1848, 0.0357, 0.5982], ["O", 0.5473, 0.7527, 0.38], ["O", 0.272, 0.475, 0.4775], ["Al", 0.0509, 0.2636, 0.6417], ["O", 0.9144, 0.5032, 0.364], ["O", 0.9153, 0.9009, 0.7573], ["Al", 0.2855, 0.5682, 0.5408], ["Al", 0.3283, 0.0159, 0.5861], ["O", 0.8423, 0.7588, 0.846], ["O", 0.3049, 0.1399, 0.6997], ["La", 0.0918, 0.5584, 0.766], ["O", 0.1506, 0.1813, 0.5173], ["Al", 0.331, 0.5112, 0.3305], ["O", 0.9651, 0.9392, 0.3845], ["O", 0.2386, 0.7239, 0.8374], ["Al", 0.1544, 0.4534, 0.433], ["O", 0.1309, 0.5593, 0.558], ["O", 0.2847, 0.9266, 0.6473], ["O", 0.7513, 0.1433, 0.8606], ["O", 0.6399, 0.3461, 0.5437], ["Al", 0.6376, 0.1561, 0.4225], ["O", 0.8876, 0.7741, 0.4907], ["O", 0.4789, 0.073, 0.8563], ["O", 0.2755, 0.0079, 0.3488], ["O", 0.7092, 0.0222, 0.6057], ["Al", 0.7323, 0.7262, 0.4694], ["O", 0.8408, 0.7596, 0.6386], ["O", 0.026, 0.7514, 0.6827], ["O", 0.9059, 0.974, 0.2506], ["Al", 0.9103, 0.6546, 0.6327], ["O", 0.7502, 0.8797, 0.4502], ["O", 0.1915, 0.409, 0.374], ["O", 0.0613, 0.4022, 0.6616], ["O", 0.9933, 0.3398, 0.7761], ["Al", 0.7826, 0.7685, 0.7881], ["O", 0.6476, 0.7432, 0.2492], ["O", 0.431, 0.2371, 0.7921], ["O", 0.4476, 0.3648, 0.6061], ["O", 0.6447, 0.2185, 0.7776], ["O", 0.1293, 0.9712, 0.4931], ["O", 0.0339, 0.3311, 0.4774], ["Al", 0.8923, 0.7707, 0.3672], ["Al", 0.8039, 0.8203, 0.2642], ["O", 0.7022, 0.7265, 0.5404], ["O", 0.7404, 0.9272, 0.7029], ["O", 0.3362, 0.6437, 0.3088], ["Al", 0.8605, 0.7876, 0.564], ["O", 0.7517, 0.5203, 0.6247], ["Al", 0.2715, 0.1637, 0.4828], ["O", 0.8974, 0.4879, 0.7291], ["Al", 0.6708, 0.9441, 0.4831], ["Al", 0.1763, 0.0966, 0.659], ["O", 0.9878, 0.2128, 0.5776], ["O", 0.188, 0.248, 0.6449], ["Al", 0.878, 0.2071, 0.4693], ["O", 0.9669, 0.7246, 0.5717], ["O", 0.7435, 0.9892, 0.3493], ["Al", 0.3223, 0.2492, 0.7473], ["O", 0.4777, 0.8624, 0.6692], ["O", 0.2408, 0.9828, 0.8051], ["O", 0.7881, 0.6714, 0.7359], ["Al", 0.6184, 0.1077, 0.8265], ["Al", 0.6315, 0.8988, 0.6539], ["La", 0.456, 0.303, 0.3889], ["O", 0.3647, 0.149, 0.5339], ["O", 0.3047, 0.8691, 0.261], ["O", 0.6426, 0.4153, 0.7209], ["O", 0.5653, 0.8468, 0.5297], ["O", 0.0906, 0.9376, 0.2968], ["O", 0.8713, 0.9948, 0.8778], ["Al", 0.9116, 0.0293, 0.7187], ["Al", 0.0604, 0.0512, 0.2696], ["O", 0.7534, 0.2399, 0.4718], ["O", 0.7464, 0.694, 0.3998], ["O", 0.4129, 0.4095, 0.7301], ["O", 0.9253, 0.9617, 0.5661], ["O", 0.9351, 0.1577, 0.6816], ["O", 0.459, 0.5003, 0.3576], ["Al", 0.1898, 0.7918, 0.6824], ["O", 0.2443, 0.3832, 0.2855], ["Al", 0.1104, 0.2872, 0.3265], ["Al", 0.4245, 0.4856, 0.4853], ["O", 0.0143, 0.6881, 0.7994], ["Al", 0.4888, 0.2643, 0.5714], ["O", 0.6366, 0.1037, 0.6852], ["Al", 0.791, 0.5306, 0.7497], ["Al", 0.2004, 0.8878, 0.2995], ["La", 0.0637, 0.0126, 0.841], ["Al", 0.0118, 0.6107, 0.5448], ["O", 0.8477, 0.0709, 0.7781], ["Al", 0.8532, 0.0607, 0.5732], ["Al", 0.9446, 0.7032, 0.8575], ["Al", 0.5611, 0.7139, 0.5649], ["Al", 0.3176, 0.3871, 0.6161], ["Al", 0.7339, 0.3719, 0.4886], ["O", 0.2777, 0.8672, 0.4328], ["H", 0.6713, 0.4525, 0.3019], ["H", 0.6072, 0.7853, 0.2342], ["H", 0.2526, 0.332, 0.2585], ["H", 0.1649, 0.1669, 0.1953], ["H", 0.7619, 0.4837, 0.8436], ["H", 0.8168, 0.5347, 0.915], ["H", 0.3056, 0.216, 0.9022], ["H", 0.7988, 0.912, 0.8803]]}, "structure_after_r2scan": {"lattice_angstrom": [[12.271, 0.0, 0.0], [-6.135, 10.627, 0.0], [0.0, 0.0, 25.98]], "sites_fractional": [["Mo", 0.1967, 0.6534, 0.0649], ["Te", 0.859, 0.3209, 0.9939], ["Te", 0.8601, 0.3197, 0.1333], ["Mo", 0.3593, 0.9855, 0.0647], ["Te", 0.0307, 0.6558, 0.9972], ["Te", 0.0281, 0.6522, 0.1343], ["Mo", 0.1916, 0.1515, 0.0644], ["Te", 0.8603, 0.818, 0.9952], ["Te", 0.8561, 0.8172, 0.1338], ["Mo", 0.3572, 0.4865, 0.0627], ["Te", 0.0249, 0.1517, 0.995], ["Te", 0.0223, 0.1527, 0.1319], ["Mo", 0.5271, 0.8221, 0.0633], ["Te", 0.1921, 0.4876, 0.9934], ["Te", 0.1929, 0.4848, 0.1336], ["Mo", 0.5274, 0.319, 0.0641], ["Te", 0.1908, 0.9838, 0.9958], ["Te", 0.1933, 0.9855, 0.1342], ["Mo", 0.692, 0.6516, 0.0639], ["Te", 0.3588, 0.3181, 0.9955], ["Te", 0.3615, 0.3225, 0.1318], ["Mo", 0.8565, 0.9837, 0.0638], ["Te", 0.5263, 0.6543, 0.9942], ["Te", 0.5235, 0.6524, 0.1316], ["Mo", 0.6939, 0.1529, 0.0638], ["Te", 0.3599, 0.8207, 0.9945], ["Te", 0.3621, 0.8205, 0.1342], ["Mo", 0.8603, 0.4864, 0.0645], ["Te", 0.526, 0.1518, 0.995], ["Te", 0.5271, 0.1527, 0.1335], ["Mo", 0.0258, 0.8195, 0.0659], ["Te", 0.6924, 0.4851, 0.9954], ["Te", 0.6931, 0.4862, 0.1336], ["Mo", 0.0262, 0.3217, 0.0631], ["Te", 0.6935, 0.9873, 0.9935], ["Te", 0.6925, 0.9862, 0.1335], ["Al", 0.6074, 0.3331, 0.7802], ["La", 0.4224, 0.0247, 0.7142], ["O", 0.4335, 0.904, 0.3485], ["O", 0.3155, 0.7017, 0.4971], ["Al", 0.6844, 0.9378, 0.7703], ["O", 0.7638, 0.282, 0.6116], ["O", 0.6313, 0.3824, 0.3255], ["O", 0.013, 0.9966, 0.6792], ["Al", 0.7768, 0.418, 0.5859], ["O", 0.7928, 0.0768, 0.511], ["Al", 0.0257, 0.815, 0.4686], ["O", 0.1794, 0.2147, 0.772], ["Al", 0.041, 0.6387, 0.3767], ["La", 0.6024, 0.5448, 0.6705], ["O", 0.2477, 0.4693, 0.7857], ["Al", 0.8349, 0.9775, 0.3996], ["O", 0.2144, 0.8156, 0.741], ["La", 0.4249, 0.7232, 0.8173], ["O", 0.2093, 0.4104, 0.5734], ["O", 0.8923, 0.5707, 0.888], ["Al", 0.8221, 0.1614, 0.3498], ["Al", 0.3737, 0.6955, 0.6604], ["Al", 0.7511, 0.3895, 0.3659], ["Al", 0.6327, 0.1358, 0.6198], ["O", 0.2749, 0.1437, 0.8778], ["O", 0.4777, 0.1285, 0.4089], ["Al", 0.0772, 0.0315, 0.5469], ["O", 0.6011, 0.9983, 0.4317], ["O", 0.0988, 0.8437, 0.8486], ["Al", 0.3925, 0.1338, 0.8417], ["O", 0.3919, 0.6677, 0.7315], ["O", 0.1881, 0.1751, 0.2361], ["O", 0.9491, 0.543, 0.6115], ["O", 0.3396, 0.5202, 0.6592], ["Al", 0.5674, 0.9009, 0.3719], ["Al", 0.3626, 0.9762, 0.3882], ["Al", 0.8789, 0.122, 0.8455], ["O", 0.3511, 0.9252, 0.5466], ["O", 0.8818, 0.14, 0.4123], ["Al", 0.31, 0.7751, 0.3066], ["O", 0.5622, 0.9568, 0.7966], ["Al", 0.1327, 0.04, 0.3652], ["O", 0.1026, 0.1481, 0.3292], ["O", 0.043, 0.2142, 0.8488], ["O", 0.553, 0.5972, 0.4545], ["O", 0.9948, 0.7503, 0.402], ["O", 0.6676, 0.3794, 0.4247], ["La", 0.8246, 0.2704, 0.7153], ["O", 0.3623, 0.6979, 0.5902], ["O", 0.1928, 0.6598, 0.6641], ["O", 0.7264, 0.227, 0.3663], ["Al", 0.215, 0.8457, 0.8078], ["Al", 0.2127, 0.7276, 0.4614], ["O", 0.7237, 0.4656, 0.8144], ["O", 0.4318, 0.5652, 0.5446], ["O", 0.8569, 0.4769, 0.5219], ["Al", 0.1037, 0.3012, 0.5288], ["O", 0.0789, 0.7139, 0.4924], ["O", 0.6524, 0.7908, 0.7959], ["O", 0.8366, 0.7431, 0.3036], ["O", 0.3883, 0.3371, 0.471], ["O", 0.5747, 0.7441, 0.6328], ["Al", 0.3372, 0.504, 0.7284], ["Al", 0.5681, 0.6369, 0.3871], ["O", 0.9486, 0.2524, 0.3131], ["O", 0.1549, 0.7413, 0.3325], ["Al", 0.0842, 0.5314, 0.6244], ["O", 0.488, 0.1426, 0.6075], ["Al", 0.1177, 0.3117, 0.7957], ["Al", 0.92, 0.8265, 0.6945], ["Al", 0.3958, 0.8184, 0.5443], ["O", 0.128, 0.5893, 0.4206], ["O", 0.2328, 0.1446, 0.4152], ["O", 0.1768, 0.0424, 0.5982], ["O", 0.5321, 0.752, 0.3806], ["O", 0.2573, 0.4706, 0.4785], ["Al", 0.0425, 0.2646, 0.6406], ["O", 0.9033, 0.5042, 0.3622], ["O", 0.9073, 0.9026, 0.7556], ["Al", 0.2747, 0.5689, 0.5417], ["Al", 0.3184, 0.0198, 0.5847], ["O", 0.8484, 0.7637, 0.8451], ["O", 0.3012, 0.1449, 0.7008], ["La", 0.0919, 0.5603, 0.7591], ["O", 0.1414, 0.1839, 0.5165], ["Al", 0.319, 0.5122, 0.3293], ["O", 0.9537, 0.9408, 0.3854], ["O", 0.2568, 0.7328, 0.827], ["Al", 0.1425, 0.4541, 0.4333], ["O", 0.1196, 0.5589, 0.5572], ["O", 0.2731, 0.9298, 0.6455], ["O", 0.7575, 0.142, 0.8631], ["O", 0.6291, 0.3467, 0.5416], ["Al", 0.6266, 0.1553, 0.4213], ["O", 0.8722, 0.7715, 0.4895], ["O", 0.5115, 0.1226, 0.8693], ["O", 0.2639, 0.0073, 0.3495], ["O", 0.6978, 0.0219, 0.6064], ["Al", 0.7181, 0.7266, 0.4688], ["O", 0.825, 0.7582, 0.6368], ["O", 0.0087, 0.7494, 0.6781], ["O", 0.9064, 0.9829, 0.248], ["Al", 0.8946, 0.6521, 0.6298], ["O", 0.7377, 0.8812, 0.4505], ["O", 0.1803, 0.4119, 0.3738], ["O", 0.0521, 0.4025, 0.6607], ["O", 0.0027, 0.3446, 0.7718], ["Al", 0.7827, 0.7687, 0.7879], ["O", 0.6446, 0.7593, 0.2515], ["O", 0.4439, 0.2592, 0.7941], ["O", 0.4382, 0.367, 0.6064], ["O", 0.6442, 0.2129, 0.779], ["O", 0.1149, 0.9697, 0.4935], ["O", 0.0219, 0.332, 0.4772], ["Al", 0.8812, 0.7728, 0.3668], ["Al", 0.802, 0.8309, 0.2635], ["O", 0.6887, 0.7288, 0.54], ["O", 0.7249, 0.9268, 0.7051], ["O", 0.3239, 0.6441, 0.3069], ["Al", 0.8474, 0.7886, 0.5626], ["O", 0.7388, 0.5177, 0.621], ["Al", 0.2625, 0.1675, 0.4823], ["O", 0.8973, 0.4818, 0.7187], ["Al", 0.658, 0.9448, 0.4836], ["Al", 0.1707, 0.101, 0.66], ["O", 0.98, 0.2145, 0.5766], ["O", 0.1807, 0.2517, 0.6467], ["Al", 0.866, 0.2082, 0.4697], ["O", 0.9538, 0.7252, 0.5696], ["O", 0.7315, 0.9893, 0.3492], ["Al", 0.3316, 0.2591, 0.7484], ["O", 0.4635, 0.8631, 0.6699], ["O", 0.3073, 0.0085, 0.8007], ["O", 0.786, 0.6733, 0.7351], ["Al", 0.6215, 0.1104, 0.8321], ["Al", 0.618, 0.9004, 0.6552], ["La", 0.4448, 0.3044, 0.3877], ["O", 0.3548, 0.1517, 0.533], ["O", 0.292, 0.8699, 0.2604], ["O", 0.6553, 0.4245, 0.7245], ["O", 0.5522, 0.8481, 0.5302], ["O", 0.0804, 0.94, 0.2982], ["O", 0.8841, 0.9919, 0.875], ["Al", 0.8975, 0.0273, 0.7172], ["Al", 0.0589, 0.0572, 0.2692], ["O", 0.7416, 0.242, 0.4701], ["O", 0.7336, 0.6968, 0.3984], ["O", 0.4145, 0.4182, 0.7288], ["O", 0.9143, 0.9634, 0.5655], ["O", 0.9228, 0.1535, 0.6784], ["O", 0.4469, 0.5005, 0.3563], ["Al", 0.1703, 0.793, 0.6769], ["O", 0.2312, 0.383, 0.285], ["Al", 0.0987, 0.2892, 0.3269], ["Al", 0.4136, 0.4872, 0.4856], ["O", 0.9605, 0.6376, 0.7909], ["Al", 0.4791, 0.2676, 0.5705], ["O", 0.6244, 0.1036, 0.6849], ["Al", 0.8166, 0.5442, 0.754], ["Al", 0.1891, 0.8888, 0.2997], ["La", 0.072, 0.0226, 0.8333], ["Al", 0.0006, 0.6109, 0.5434], ["O", 0.8404, 0.0699, 0.7782], ["Al", 0.8428, 0.0632, 0.5737], ["Al", 0.9509, 0.7045, 0.8487], ["Al", 0.5488, 0.7156, 0.5662], ["Al", 0.3099, 0.3913, 0.6176], ["Al", 0.7228, 0.3749, 0.4863], ["O", 0.2723, 0.8676, 0.4322], ["H", 0.6507, 0.4344, 0.2955], ["H", 0.6053, 0.7985, 0.2334], ["H", 0.244, 0.3305, 0.2598], ["H", 0.2104, 0.1636, 0.202], ["H", 0.775, 0.4848, 0.8465], ["H", 0.848, 0.5649, 0.9193], ["H", 0.2966, 0.2086, 0.9033], ["H", 0.8254, 0.9023, 0.8761]]}, "definitions": "The barrier for holes is the channel's valence edge less the insulator's, and that for electrons is the insulator's conduction edge less the channel's. By our own rule, the glass's valence edge passes over one filled level for every 20 anions, which in oxides usually puts it 0.2 to 0.7 eV under the highest, and with nitrogen can put it further. Its conduction edge passes over up to as many empty levels that are spread over fewer than ten atoms.", "run_times": ["r²SCAN and HSE06 on the channel in our DFT code, 2 runs (3 to 12 atoms): 17 to 235 s each on 16 vCPUs (AMD EPYC, Intel Xeon).", "melt, quench and vibrations of the glass with PET-MAD, 6 runs (120 atoms): 2,777 to 2,895 s each on 4 vCPUs (AMD EPYC).", "r²SCAN relaxation of the glass in our DFT code, 6 runs (120 atoms): 106 to 367 s each on 16 vCPUs (AMD EPYC, Intel Xeon).", "levels of the glass in our DFT code, once with HSE06 and twice with dielectric-dependent PBE0, 6 runs (120 atoms): 172 to 497 s each on 16 vCPUs (AMD EPYC, Intel Xeon).", "melt and quench of the film with PET-MAD, 16 runs (177 atoms): 2,687 to 3,466 s each on 4 vCPUs (AMD EPYC).", "relaxation of the sheet on the film with PET-MAD and D3, 16 runs (213 atoms): 375 to 1,069 s each on 4 vCPUs (AMD EPYC, Intel Xeon).", "r²SCAN+rVV10 relaxation of the stack in our DFT code, 16 runs (213 atoms): 80 to 313 s each on 16 vCPUs (AMD EPYC, Intel Xeon)."]}